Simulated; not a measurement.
{"formula": "ZnCN2", "space_group": "I-42d", "property": "quasiparticle band gap", "method": {"name": "G₀W₀ from r²SCAN with the DFT code's correction for the incomplete basis and the self-energy's off-diagonal terms, without phonons or spin–orbit coupling, but for the values that name the coupling", "program": "The DFT code, with the basis correction and the off-diagonal terms from", "known_error": "In our tests on 8 compounds of Zn, G₀W₀ from r²SCAN with the basis correction and the self-energy's diagonal alone missed 4 measured band gaps by 0.3 eV on average (by 11% in the median) and by 0.6 at worst, and was too wide in 3 and too narrow in 1. It lay from 0.13 eV below to 1.20 eV above the 4 measured optical gaps, which excitons can lower, and differed from them by 18% in the median. Spin–orbit coupling was included in those tests. This record also has the off-diagonal terms, which usually narrow the gaps of Zn's oxides. With them and with spin–orbit coupling, in 3 compounds of Zn, G₀W₀ from r²SCAN missed 3 measured band gaps by 0.2 eV on average (by 9% in the median) and by 0.3 at worst, and was too wide in 2 and too narrow in 1."}, "notes": ["For the gap with spin–orbit coupling, each band edge is moved as the coupling moves it in r²SCAN.", "Excitons absorb light below this gap: by some tens of meV in a covalent semiconductor, by up to several tenths of an eV in an oxide, and by 1 to 4 eV where molecular ions or separate groups, such as NO₂⁻ or VO₄³⁻, hold them.", "Coordinates of k are in the reciprocal axes of the conventional cell."], "caution": "The crystal's structure or ground state is in some doubt; see the notes after the results.", "values": {"band_gap_eV": 5.78, "gap_type": "indirect", "valence_top_at": "zone-boundary point k = (0.5, 0, 0.5)", "conduction_bottom_at": "Γ", "least_direct_gap_eV": 6.17, "least_direct_gap_at": "near k = (0.04, 0.04, 0.14)", "numerical_error_eV": 0.25, "quasiparticle_weight_at_valence_top": 0.79, "quasiparticle_weight_at_conduction_bottom": 0.84, "gap_between_the_same_states_in_r²SCAN_eV": 3.87, "gap_between_the_same_states_with_bare_exchange_eV": null, "band_gap_with_spin_orbit_eV": 5.78, "least_direct_gap_with_spin_orbit_eV": 6.17}, "measured": ["Measured: band gap 4.32 eV (indirect gap)."], "structure": {"cell": {"a": 8.785, "c": 5.412}, "sites": [["Zn", "8d", 0.0464, 0.25, 0.125], ["C", "8d", 0.5686, 0.25, 0.125], ["N", "16e", 0.0724, 0.6913, 0.4201]], "relaxed_in": "r²SCAN", "starting_structure": "a measured one from the Crystallography Open Database"}, "ground_state": {"method": "r²SCAN", "program": "dft", "energy_above_hull_meV_per_atom": 0, "band_gap_eV": 3.86, "magnetic_order": "none"}, "notes_on_the_results": {"notes": ["On 45 k-points, with the screening and the empty bands cut off at 100 eV, G₀W₀'s gap is an unconverged 5.41 eV between the two states that form the edges with the basis correction, but before the bands mix. Extrapolating the mesh, from 24 and 45 points, changes that by 0.00 eV. The DFT code's own correction for the incomplete basis, taken from two further runs on that finer mesh, one without it and one with it and with the program's own choice of bands and screening cutoff, changes it by +0.43 eV. The self-energy's off-diagonal terms, which let the bands mix, are from one more run on that mesh, and change the gap by −0.06 eV. An edge lies between the mesh's points, where the correction is interpolated. The numerical error is about ±0.25 eV, mostly from the basis. The basis's share of that error isn't measured for this crystal, but is taken as 40% of the correction, and at least 0.25 eV. That of the mixing isn't estimated, and is left out.", "An edge lies at a k-point that only the coarser mesh has, so the gap with bare exchange isn't given.", "Where r²SCAN mixes Zn's filled 3d levels into the valence top, the off-diagonal terms can undo part of that and raise the top, though no second code has checked by how much.", "The weights Z, the gaps between the same states and any remark on the bands' order are for the states before they mix.", "The compact d levels of Zn converge very slowly with the basis in GW, so where they form a band edge, the gap rests on the DFT code's correction for that basis, and may be off by a few tenths of an eV. Its accuracy isn't established for Zn, where the error may be larger.", "Spin–orbit coupling changes r²SCAN's gap by under 0.02 eV.", "The quasiparticle equation is linearised, but for the off-diagonal terms' effect, which is the difference between its roots with and without them. The weights Z are from the runs without the basis correction.", "The DFT code gives the quasiparticle levels and their correction for the basis, and our own scripts extrapolate them in k-points and interpolate them onto a denser mesh of k-points.", "The remaining notes are on the crystal's structure and ground state.", "Learned potentials relaxed some other structures of this formula and put them higher, and DFT didn't calculate them, so one may still be lower."]}, "run_times": {"this_property": ["G₀W₀@r²SCAN quasiparticle energies with their ground state (16 atoms, 24 k-points, 526 bands, 100 eV screening cutoff): 3.6 min on 4 vCPUs (AMD EPYC).", "G₀W₀@r²SCAN quasiparticle energies with their ground state (16 atoms, 45 k-points, 526 bands, 100 eV screening cutoff): 3.5 min on 16 vCPUs (Intel Xeon).", "r²SCAN single point with band energies, 2 runs (16 atoms, 45 k-points): 5 s (bands at 2 k-points) and 8 s (bands at 11 k-points) on 4 vCPUs (AMD EPYC).", "G₀W₀@r²SCAN quasiparticle energies without the basis correction, with their ground state (16 atoms, 45 k-points, 526 bands, 100 eV screening cutoff): 88 s on 4 vCPUs (Intel Xeon).", "G₀W₀@r²SCAN quasiparticle energies with the basis correction, with their ground state (16 atoms, 45 k-points, 328 bands, 100 eV screening cutoff): 84 s on 4 vCPUs (Intel Xeon).", "G₀W₀@r²SCAN quasiparticle energies with the basis correction and off-diagonal terms, with their ground state (16 atoms, 45 k-points, 328 bands, 100 eV screening cutoff): 2.1 min on 4 vCPUs (Intel Xeon).", "r²SCAN+SOC single point with band energies (16 atoms, 45 k-points, with a search for the band edges): 2.1 min on 16 vCPUs (AMD EPYC).", "Together these used 2.1 vCPU-hours."]}}